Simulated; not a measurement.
{"formula": "Ni15PdZn4", "space_group": "P4/mmm", "property": "electric field gradients and quadrupole couplings", "method": {"name": "r²SCAN", "program": "our DFT code", "known_error": "In our tests on 74 crystals, none a known magnet or with a U, 83 quadrupole couplings lay typically 10% from the measured ones, but small ones can be far off, and in four salts with nearly degenerate d orbitals Fe's Mössbauer splittings were mostly 1.6 to 3 times too large."}, "notes": ["The gradients are for atoms at rest. Vzz is the tensor's principal value of largest size. A coupling is the size of eQVzz/h, for the isotope's tabulated quadrupole moment Q (Stone, IAEA, INDC(NDS)-0833, 2021). A site's number counts its element's sites in the structure's order.", "The gradient at Pd is what is left of large parts that cancel. In our repeats of gradients over 0.3 × 10²¹ V/m² that passed our other checks, our DFT code's and VASP's sizes differed by over a quarter at 3 of 36 sites of Pd and 12 of 55 of Pt.", "The gradients are those of the magnetic state, whose order, uneven filling of the orbitals or slight distortion can give a site a gradient or an asymmetry that the structure's symmetry forbids. Where it makes a site's atoms differ, the largest is given. An NQR line leaves out the hyperfine field of that order, which would split it.", "The remaining notes are on the crystal's structure and ground state.", "r²SCAN can give a metal moments that are too large, or that the real one lacks, and can choose the wrong order."], "caution": "Some of these results are doubtful; see the notes after them.", "values": {"sites": {"Ni1": {"Vzz_1e21_V_per_m2": 0.65, "asymmetry": 0.0, "isotope": "61Ni", "quadrupole_coupling_size_MHz": 2.56, "highest_NQR_line_MHz": 1.28}, "Ni2": {"Vzz_1e21_V_per_m2": -0.61, "asymmetry": 0.55, "isotope": "61Ni", "quadrupole_coupling_size_MHz": 2.38, "highest_NQR_line_MHz": 1.25}, "Ni3": {"Vzz_1e21_V_per_m2": 0.32, "asymmetry": 0.0, "isotope": "61Ni", "quadrupole_coupling_size_MHz": 1.26, "highest_NQR_line_MHz": 0.632}, "Ni4": {"Vzz_1e21_V_per_m2": -0.28, "asymmetry": 0.0, "isotope": "61Ni", "quadrupole_coupling_size_MHz": 1.08, "highest_NQR_line_MHz": 0.542}, "Ni5": {"Vzz_1e21_V_per_m2": 1.53, "asymmetry": 0.08, "isotope": "61Ni", "quadrupole_coupling_size_MHz": 6.0, "highest_NQR_line_MHz": 3.0}, "Ni6": {"Vzz_1e21_V_per_m2": -0.13, "asymmetry": 0.43, "isotope": "61Ni", "quadrupole_coupling_size_MHz": 0.52, "highest_NQR_line_MHz": 0.268}, "Pd": {"Vzz_1e21_V_per_m2": -1.16, "asymmetry": 0.0, "isotope": "105Pd", "quadrupole_coupling_size_MHz": 18.5, "highest_NQR_line_MHz": 5.54}, "Zn1": {"Vzz_1e21_V_per_m2": 0.02}, "Zn2": {"Vzz_1e21_V_per_m2": 0.08, "asymmetry": 0.0, "Vzz_axis": "along c", "isotope": "67Zn", "quadrupole_coupling_size_MHz": 0.234, "highest_NQR_line_MHz": 0.07}}}, "structure": {"cell": {"a": 3.556, "c": 17.632}, "sites": [["Ni", "1a", 0, 0, 0], ["Ni", "2e", 0, 0.5, 0.5], ["Ni", "2g", 0, 0, 0.2023], ["Ni", "2g", 0, 0, 0.4008], ["Ni", "4i", 0, 0.5, 0.1036], ["Ni", "4i", 0, 0.5, 0.3017], ["Pd", "1c", 0.5, 0.5, 0], ["Zn", "2h", 0.5, 0.5, 0.2032], ["Zn", "2h", 0.5, 0.5, 0.4009]], "relaxed_in": "r²SCAN", "starting_structure": "a calculated one from the Alexandria database"}, "ground_state": {"method": "r²SCAN", "program": "our DFT code", "energy_above_hull_meV_per_atom": 62, "magnetic_order": "ferromagnetic"}, "notes_on_the_results": {"notes": ["At Zn1, a coarser mesh of k-points changes the gradient by 38%.", "At Zn2, a coarser mesh of k-points changes the gradient by 17%.", "The gradient at Ni1, Ni2, Ni3, Ni4, Ni5 and Ni6 is less sure than the known error says. In our repeats of gradients over 0.3 × 10²¹ V/m² that passed our other checks, our DFT code's and VASP's sizes differed by over a quarter at 17 of 48 sites of Ni and 12 of 44 of Ir, against 4% of all others.", "At Ni1, Ni2, Ni3, Ni4, Ni5, Ni6 and Pd, a coarser mesh of k-points may change the gradient by up to a quarter, or by 0.04 × 10²¹ V/m² where it is small.", "At Zn1 the asymmetry comes out as 0.00, with Vzz along c, and 67Zn's coupling and highest NQR line as 0.066 and 0.02 MHz. Only Vzz is given as a value, and it shows only that the gradient is near zero, since in a metal so small a one may be mostly the k-mesh's noise."]}, "run_times": {"this_property": ["Our DFT code, r²SCAN single point with electric field gradients, 2 runs (20 atoms, spin-polarised): 2.7 min (392 k-points) and 3.9 min (900 k-points) on 16 vCPUs (Intel Xeon)."]}}